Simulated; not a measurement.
{"formula": "K2UO4", "space_group": "I4/mmm", "property": "point defect", "of": {"defect": "Nb on U's site"}, "method": {"name": "DD-RSH-CAM supercell at one k-point, with the atoms held where r²SCAN left them after a search in PBEsol, and corrected for its size", "program": "VASP 6.6.1, with our DFT code for the band gap and the permittivities, and pydefect 0.10.1 for the correction", "known_error": "Four deep acceptors' levels were 0.4 to 1.2 eV deeper than measured."}, "notes": ["Charges from +1 to −1 were calculated, in a supercell of 49 atoms whose images lie 9.5 Å apart. There, at one mean-value k-point, away from Γ, VASP relaxed twelve defect structures with PBEsol, and then, with r²SCAN, the best at each charge that the defect held. A relaxation stops, often at its first step in the second functional, once it is predicted to gain under 4 meV more in the first or 8 meV in the second, and that gain is counted. One that runs out of steps may have up to 50 meV left. The size correction (after Kumagai and Oba) uses a static permittivity of 6.1 to 14.8 by axis.", "Where Nb has a partly filled d or f shell, its levels are less sure, since its structures and spins come from semilocal functionals, and a hybrid too can misplace such a shell. Much of the conduction-band bottom lies on U, whose 5f levels r²SCAN misplaces, so the defect's levels are less sure than usual.", "This Nb has no valence electron left to give once the defect's charge is −1, so at +1 the further holes are on the host's atoms. Only the nearest neighbours are listed, so longer bonds may be left out.", "The remaining notes are on the crystal's structure and ground state.", "Where empty 5f levels set the gap, that in r²SCAN can be far narrower than a hybrid functional's, and we haven't tested it against measurement.", "With spin–orbit coupling a gap in r²SCAN is usually too narrow, so it needn't be nearer the real one than the gap without."], "caution": "Some of these results are doubtful; see the notes after them.", "structure": {"cell": {"a": 4.34, "c": 13.2}, "sites": [["K", "4e", 0, 0, 0.3491], ["U", "2a", 0, 0, 0], ["O", "4c", 0, 0.5, 0], ["O", "4e", 0, 0, 0.146]], "relaxed_in": "r²SCAN", "starting_structure": "a measured one from the Crystallography Open Database"}, "values": {"host_band_gap_eV": 6.22, "stable_charges": [1, 0, -1], "transition_levels": [{"charges": "+1/0", "above_valence_band_eV": 2.7, "below_conduction_band_eV": 3.51}, {"charges": "0/-1", "above_valence_band_eV": 3.27, "below_conduction_band_eV": 2.95}]}, "ground_state": {"method": "r²SCAN", "program": "our DFT code", "energy_above_hull_meV_per_atom": 0, "magnetic_order": "none"}, "notes_on_the_results": {"notes": ["VASP then ran DD-RSH-CAM on three of the defect's structures and on the perfect cell, with the atoms held. Those are the states that were stable in r²SCAN or might become so, with any other spin that lay lowest in PBEsol but that neither of the two could hold, and the hybrid hasn't tested any other charge. The valence-band top is the perfect cell's highest level, moved by r²SCAN's step from its k-point to the true top, and the gap of 6.2 eV is DD-RSH-CAM's by our DFT code. These values leave out spin–orbit coupling, which narrows the ground state's gap by 0.57 eV. DD-RSH-CAM's share of exact exchange falls from 100% at short range to 28% at long range, which is the inverse of the crystal's electronic permittivity, and is half way between at 0.4 Å. Where a band edge is made of f levels, DD-RSH-CAM's gap can be far too wide. In our tests of CeO₂ and ThO₂, whose f shells are empty, it is 5.0 and 7.3 eV, where HSE06 gives 3.6 and 6.1.", "As the Fermi level rises through the gap, the defect's charge goes from +1 to 0, then −1. (+1/0) lies 2.70 eV above the valence-band top and 3.51 eV below the conduction-band bottom. (0/−1) lies 3.27 eV above the valence-band top and 2.95 eV below the conduction-band bottom.", "Counting from the valence-band top, the study from r²SCAN's energies, in HSE06's gap of 3.9 eV, has (+1/0) at 1.38 eV; (0/−1) at 1.39 eV. That puts (+1/0) 2.53 eV and (0/−1) 2.53 eV below HSE06's conduction-band bottom.", "At a charge of −1, it has 6 O at 1.94 to 2.11 Å, where U had 6 O at 1.93 to 2.17 Å. At a charge of 0, with one unpaired electron and 86% of the atoms' spin on one O, it has 6 O at 1.87 to 2.20 Å, where U had 6 O at 1.93 to 2.17 Å. At a charge of +1, it has 6 O at 1.84 to 2.22 Å, where U had 6 O at 1.93 to 2.17 Å, and one O atom has moved 1.2 Å off its site, and two O have formed a bond of 1.50 Å.", "At a charge of 0, DD-RSH-CAM leaves a force of 2.0 eV/Å, net of any in the perfect cell, on an atom, so that state might gain up to some tenths of an eV by relaxing."]}, "run_times": {"this_property": ["Our DFT code, r²SCAN DFPT permittivity and Born charges with their ground state (7 atoms, 147 k-points, 256-point k-mesh for the field's response in a reduced basis, 576-point k-mesh for the sum of the electric susceptibility): 3.3 min on 4 vCPUs (AMD EPYC).", "Our DFT code, RPA@r²SCAN dielectric matrix at one q-point with its ground state (7 atoms, 9 k-points, 1,116 empty bands, 150 eV screening cutoff): 9 s on 16 vCPUs (AMD EPYC).", "Our DFT code, DD-RSH-CAM single point (7 atoms, 72 k-points): 16 s on 16 vCPUs (AMD EPYC).", "Our DFT code, r²SCAN single point (7 atoms, 72 k-points): 5 s on 4 vCPUs (AMD EPYC).", "Our DFT code, HSE06 single point (7 atoms, 72 k-points): 16 s on 16 vCPUs (AMD EPYC).", "Our DFT code, r²SCAN single point with band energies (7 atoms, 147 k-points, bands at 4 k-points): 8 s on 4 vCPUs (AMD EPYC).", "Our DFT code, r²SCAN DFPT Γ-point phonons, permittivity and Born charges with their ground state (7 atoms, 147 k-points, 256-point k-mesh for the field's response in a reduced basis, 576-point k-mesh for the sum of the electric susceptibility): 1.9 min on 16 vCPUs (AMD EPYC).", "pydefect, finite-size charge corrections, 13 runs: 2 to 3 s each on 4 vCPUs, summing to 31 s.", "Its runs, timed or not, include those on the perfect crystal, and the semilocal search for the defect's structures."]}}